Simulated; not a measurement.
{"formula": "Mg3CrRh4", "space_group": "P4/mmm", "property": "plasma frequency and Fermi velocity", "method": {"name": "r²SCAN", "program": "The DFT code and BoltzTraP2 26.3.1", "known_error": "In our tests on 28 metals, its plasma frequencies missed the measured ones by 13% in the median and were mostly too high, most of all in the magnets Fe and FeSn, at 1.7 and 2.6 times the measured."}, "notes": ["BoltzTraP2 interpolated the bands from 414 irreducible k-points. The sums over the Fermi surface are at 300 K, without spin–orbit coupling, averaged over magnetic domains. The plasma frequency is Drude's, unscreened. All electrons are taken to have one mean free path λ, which isn't calculated. Correlations that make electrons heavier are left out.", "These are the figures of the magnetic order that is given, and can change much with that order.", "The remaining notes are on the crystal's structure and ground state.", "r²SCAN puts the magnetic metals Cr, Fe and Co too low in energy beside many of their compounds, so one that has been made can seem unstable, most of all where that element is among its competing phases.", "r²SCAN can give a metal moments that are too large, or that the real one lacks, and can choose the wrong order."], "structure": {"cell": {"a": 3.058, "c": 12.35}, "sites": [["Mg", "1a", 0, 0, 0], ["Mg", "2g", 0, 0, 0.2498], ["Cr", "1b", 0, 0, 0.5], ["Rh", "2h", 0.5, 0.5, 0.1264], ["Rh", "2h", 0.5, 0.5, 0.3836]], "relaxed_in": "r²SCAN", "starting_structure": "a calculated one from the Alexandria database"}, "values": {"plasma_frequency_eV": 4.63, "rms_fermi_velocity_1e5_m_per_s": 5.06, "resistivity_times_mean_free_path_1e-16_ohm_m2": 12.2, "lowest_plasma_frequency_eV": 4.12, "highest_plasma_frequency_eV": 4.86, "resistivity_times_mean_free_path_along_best_axis_1e-16_ohm_m2": 11.0, "resistivity_times_mean_free_path_along_worst_axis_1e-16_ohm_m2": 15.6}, "ground_state": {"method": "r²SCAN", "program": "dft", "energy_above_hull_meV_per_atom": 19, "magnetic_order": "antiferromagnetic"}, "notes_on_the_results": {"notes": ["The plasma frequency is 4.86 eV in the ab plane and 4.12 along c, with a root mean square of 4.63. On their own k-mesh, these sums have 0.46 states per eV and atom at the Fermi level.", "The resistivity times λ is 11.0 × 10⁻¹⁶ Ω m² in the ab plane and 15.6 along c, with a harmonic mean of 12.2.", "The remaining notes are on the crystal's structure and ground state.", "The crystal lies 19 meV per atom above another structure of this formula, one from our own calculations in space group P4/mmm too but with its atoms arranged differently."]}, "run_times": {"this_property": ["r²SCAN single point with band energies, 6 runs (16 atoms, 390 k-points, spin-polarised): from 36 s (bands at 70 k-points) to 60 s (bands at 320 k-points) on 16 vCPUs (AMD EPYC), summing to 4.9 min.", "BoltzTraP2, band interpolation and Boltzmann transport, 3 runs (16 atoms): from 10 s (28 bands, 70 irreducible k-points) to 15 s (30 bands, 414 irreducible k-points) on 4 vCPUs (AMD EPYC), summing to 37 s.", "Together these used 80 vCPU-minutes."]}}